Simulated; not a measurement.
{"formula": "K6Co3Cl14", "space_group": "P1", "property": "orbital make-up of the electronic states", "method": {"name": "r²SCAN+U+rVV10 (U = 2.3 eV on Co), with Löwdin's projections of the states", "program": "our DFT code", "known_error": "In our tests on eleven compounds of Cr to Ni, VASP's U, which acts on other orbitals than our DFT code's, gave the d states 1 to 9 points more of the valence edge, in one made the lowest empty state another band's, and moved the d states' centre up by up to 0.4 eV and the anion's p down by up to 0.6 in the five where those were compared, while another choice of orbitals often changes a share by 10 to 60% of itself."}, "notes": ["Our DFT code projects the states on free atoms' orbitals, made orthogonal by Löwdin's method, and our own script averages over energy, so counts and shares are approximate.", "A shell's centre is the mean energy of the middle 80% of its filled states, over all its element's atoms, and its marks are the means around their 10% and 90% points. Its count includes its share of the bonds, so a formally empty shell has one too.", "Energies are from the valence-band top, and states are counted down to −12 eV, or −17 for K 3p and Cl 3p. A shell may have gaps between its marks, so its centre is a mean and needn't be a level. Weight in a distant band can pull a mark far out, and the centre too.", "The U lowers the filled states of the shell that it acts on and raises the empty ones, so these figures depend on its size.", "The shares of the highest filled and the lowest empty state are means over any states that are degenerate with them. Those within 0.3 eV can differ, since a flatter band nearby can outweigh that state.", "The rest of the states lies in shells that aren't named, such as most elements' outer s, or in no orbital, as between the atoms. Most metals' empty p shells aren't projected on, so their neighbours' counts and shares take in part of that weight.", "The remaining notes are on the crystal's structure and ground state.", "In our tests on five chlorides and bromides, the gap in r²SCAN with a U was up to 1.5 eV too narrow.", "r²SCAN+U+rVV10 can choose the wrong magnetic order, or give one to a crystal that really has none.", "With a U, an order of the d orbitals can distort a crystal far more than it really does."], "caution": "The crystal's structure or ground state is in some doubt; see the notes after the results.", "structure": {"cell": {"a": 6.118, "b": 10.809, "c": 10.885, "alpha": 60.27, "beta": 89.55, "gamma": 89.61}, "sites": [["K", "1a", 0, 0, 0], ["K", "1a", 0.0003, 0.4899, 0.4131], ["K", "1a", 0.0091, 0.9036, 0.5065], ["K", "1a", 0.4629, 0.276, 0.2677], ["K", "1a", 0.4645, 0.7604, 0.8685], ["K", "1a", 0.4668, 0.3618, 0.7844], ["Co", "1a", 0.0423, 0.4658, 0.9747], ["Co", "1a", 0.5632, 0.7965, 0.3053], ["Co", "1a", 0.7052, 0.1316, 0.6403], ["Cl", "1a", 0.1632, 0.5552, 0.1134], ["Cl", "1a", 0.1644, 0.6063, 0.7476], ["Cl", "1a", 0.167, 0.2379, 0.0602], ["Cl", "1a", 0.2042, 0.7955, 0.3017], ["Cl", "1a", 0.4864, 0.0027, 0.5618], ["Cl", "1a", 0.4872, 0.052, 0.854], ["Cl", "1a", 0.4866, 0.3415, 0.5109], ["Cl", "1a", 0.6734, 0.4649, 0.9752], ["Cl", "1a", 0.6759, 0.7108, 0.1731], ["Cl", "1a", 0.682, 0.6684, 0.5213], ["Cl", "1a", 0.6847, 0.011, 0.2309], ["Cl", "1a", 0.9244, 0.2088, 0.4285], ["Cl", "1a", 0.9249, 0.2622, 0.7167], ["Cl", "1a", 0.9258, 0.9247, 0.7699]], "relaxed_in": "r²SCAN+U+rVV10 (U = 2.3 eV on Co)", "starting_structure": "a calculated one from the Alexandria database"}, "values": {"filled_shells": {"K 3p": {"electrons_per_atom": 6.0, "centre_eV": -11.58, "lower_mark_eV": -11.8, "upper_mark_eV": -11.4}, "Co 3d": {"electrons_per_atom": 7.0, "centre_eV": -4.16, "lower_mark_eV": -6.6, "upper_mark_eV": -0.9}, "Cl 3p": {"electrons_per_atom": 5.6, "centre_eV": -1.77, "lower_mark_eV": -3.5, "upper_mark_eV": -0.6}}, "shares_within_0.3_eV_of_the_valence_band_top_percent": {"Co 3d": 51, "Cl 3p": 48, "the rest": 1}, "shares_within_0.3_eV_of_the_conduction_band_bottom_percent": {"Co 3d": 75, "Cl 3p": 24, "the rest": 1}, "shares_of_the_highest_filled_state_percent": {"Co 3d": 50, "Cl 3p": 49, "the rest": 1}, "shares_of_the_lowest_empty_state_percent": {"Co 3d": 77, "Cl 3p": 21, "the rest": 1}, "other_spins_edge_below_the_valence_band_top_eV": 0.28, "other_spins_edge_above_the_conduction_band_bottom_eV": 3.27, "top_and_bottom_have_opposite_spins": true}, "ground_state": {"method": "r²SCAN+U+rVV10", "program": "our DFT code", "energy_above_hull_meV_per_atom": 45, "magnetic_order": "ferrimagnetic", "kind_of_order_is_decided_in_this_method": false}, "notes_on_the_results": {"notes": ["The highest energy at which K 3p holds most of the states is −11.29 eV, and the next band begins 4.45 eV above that.", "The remaining notes are on the crystal's structure and ground state.", "The crystal's relaxation began in space group P3 with 23 atoms in the primitive cell, and didn't keep that symmetry.", "The magnetic order is undecided, since the lowest states are too close to rank with confidence.", "The electrons with a U may settle in several states, and this is the lowest that a search found in this cell."]}, "run_times": {"this_property": ["Our DFT code, r²SCAN+U+rVV10 single point with density of states (23 atoms, 45 k-points, 324-point k-mesh for the density of states, spin-polarised): 6.9 min on 16 vCPUs (Intel Xeon)."]}}